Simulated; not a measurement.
{"formula": "CaNiO3", "space_group": "R-3c", "property": "optical response and colour of a metal", "method": {"name": "r²SCAN+U (U = 2.4 eV on Ni)", "program": "dft", "known_error": "In our tests on 21 metals, its reflectance near 633 nm missed the measured one by 4 percentage points in the median, but by 19 to 28 in copper, TiN and AuAl₂, and in an earlier test by 38 in VN."}, "notes": ["The spectrum is that of independent particles, without local fields or spin–orbit coupling. The free electrons' damping isn't calculated, but taken as 0.1 eV. The transitions between bands are smeared by 0.1 eV, and their lifetimes, which would smooth peaks and dips, are left out.", "A reflectance is a flat surface's at normal incidence, and the colour is that of its mirror reflection in daylight. They and ε are means over polarisations. The film is free-standing and has that mean ε, and the sunlight is AM1.5G. The sphere is far smaller than the wavelength, and a value for a range is a mean over photon energy. The dip is the lowest clear local minimum from 390 to 750 nm, and its place is only rough.", "These are the figures of the magnetic order that is given, and can change much with that order. The plasma energy and colour can be far off if the moments are false.", "The lowest plasmon is taken as the first energy at which ε₁ rises through zero with an ε₂ under 2, or under 5 if that zero is sharp. The strongest peak of energy loss can lie far higher.", "The remaining notes are on the crystal's structure and ground state.", "r²SCAN+U can choose the wrong magnetic order, or give one to a crystal that really has none."], "caution": "The crystal's structure or ground state is in some doubt; see the notes after the results.", "values": {"unscreened_plasma_energy_of_free_electrons_eV": 1.08, "least_unscreened_plasma_energy_over_polarisations_eV": 1.01, "polarisation_of_plasmon_and_onset": "along c", "lowest_plasmon_eV": 4.38, "interband_onset_eV": null, "width_of_clear_window_above_plasmon_eV": 0.0, "reflectance_percent": {"450 nm": 42, "550 nm": 36, "633 nm": 35, "650 nm": 36}, "permittivity_at_633_nm": {"ε1": 2.4, "ε2": 8.3}, "dip_in_reflectance": {"wavelength_nm": 630, "reflectance_percent": 35}, "interband_ε2": {"0.5 eV": 39, "0.75 eV": 21, "1 eV": 14, "1.25 eV": 16, "1.5 eV": 13, "2 eV": 8.7, "3 eV": 5.4, "5 eV": 1.4}, "colour_CIELAB": {"L*": 68, "a*": -1, "b*": -6, "C*": 6}, "sunlight_absorbed_by_an_opaque_piece_percent": 56, "daylight_through_a_10_nm_film_percent": 44, "width_of_hyperbolic_range_eV": 0.0, "absorption_of_a_small_sphere_in_water_um2_per_um3": {"400 to 700 nm": 29, "700 to 1350 nm": 10}, "mean_interband_ε2_from_800_to_2500_nm": 19}, "structure": {"cell": {"a": 5.363, "c": 12.406}, "sites": [["Ca", "6a", 0, 0, 0.25], ["Ni", "6b", 0, 0, 0], ["O", "18e", 0.4284, 0, 0.25]], "relaxed_in": "r²SCAN+U (U = 2.4 eV on Ni)", "starting_structure": "a calculated one from the Alexandria database"}, "ground_state": {"method": "r²SCAN+U", "program": "dft", "energy_above_hull_meV_per_atom": 118, "magnetic_order": "ferrimagnetic"}, "notes_on_the_results": {"notes": ["The free electrons' plasma energy is 1.08 eV (1.0 across c and 1.2 along c). The plasmon is given for light polarised along c, where the crystal conducts best. That polarisation's ε₁ first rises through zero at 1.15 eV, but with an ε₂ of 14 that is too damped to count as a plasmon. The lowest zero that is sharp, or has little loss, is the plasmon at 4.38 eV. By axis, the lowest plasmons are: none under 8 eV (a zero at 0.74 eV is too damped) across c and 4.38 eV (a zero at 1.15 eV is too damped) along c.", "Up to 8 eV, the mean ε₂ of the transitions between bands has local peaks of 10 at 2.4 eV and 2.7 at 5.5 eV. For light polarised along c, the ε₂ of the transitions between bands is already over 1 at 0.3 eV, the lowest energy that is looked at, so no onset is given. It is over 1 at the plasmon, so no clear window, in which it would stay under 1, opens there.", "At 633 nm, by axis, ε is 3.7 + 9.8i across c and −0.12 + 5.1i along c. Depending on the polarisation, it reflects 37% across c and 32% along c, a contrast of 5 points.", "Between 0.5 and 5 eV, a small sphere of it in water absorbs with its most prominent peak at 3.92 eV, where its cross-section for each volume is 72 μm² per μm³ and ε is −1.0 + 2.8i for the polarisation that absorbs most. The sphere's plasmon needs ε₁ near −3.5 and a small ε₂.", "From 1.28 eV to 1.96 eV, ε₁ is negative for one polarisation and positive for another, and that is the widest of several such stretches. But to count as hyperbolic it has to be larger in size than ε₂ in both, and no such range is 0.05 eV wide. Within that stretch it comes nearest at 1.87 eV, where ε is 3.0 + 8.7i across c and −1.7 + 5.2i along c.", "The remaining notes are on the crystal's structure and ground state.", "Another structure of this formula, one from our own calculations in space group P6_322, lies 107 meV per atom below the crystal.", "The crystal comes out as a metal with its U, which suits insulators: a U favours moments, and an order of charges or orbitals that would open a gap can be missed."]}, "run_times": {"this_property": ["r²SCAN+U single point with independent-particle optics (10 atoms, 1,024 k-points, 103 bands, k·p interpolation between the k-points, spin-polarised): 1.7 min on 16 vCPUs (Intel Xeon)."]}}